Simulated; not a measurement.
{"formula": "SrLaAgS3", "space_group": "Cmcm", "property": "Bader charges", "method": {"name": "r²SCAN+rVV10, with Bader's analysis of the density", "program": "our DFT code", "known_error": "In our tests on over 100 crystals, our DFT code's and VASP's mean charges of an element differed by 0.01 e in the median, and by about 0.3 e at most, in perchlorates, where our DFT code's match a calculation with all the electrons."}, "notes": ["A Bader charge is not an oxidation state: in a salt it's usually smaller, and in an alloy it also counts how the atoms share the space.", "Our own script averages the atoms' charges, and gives any maximum of the density on a bond between two like atoms of a non-metal or metalloid to those atoms.", "The remaining notes are on the crystal's structure and ground state.", "r²SCAN+rVV10 puts Cu's and Ag's filled d levels too high, so such a compound's gap is typically 0.6 to 1.1 eV too narrow, and can close."], "structure": {"cell": {"a": 4.14, "b": 13.256, "c": 10.737}, "sites": [["Ag", "4c", 0, 0.4768, 0.25], ["Sr", "4c", 0, 0.7522, 0.25], ["La", "4a", 0, 0, 0], ["S", "4c", 0, 0.0903, 0.25], ["S", "8f", 0, 0.3571, 0.0689]], "relaxed_in": "r²SCAN+rVV10", "starting_structure": "a calculated one from the Open Quantum Materials Database"}, "values": {"mean_charges_e": {"Ag": 0.2, "Sr": 1.57, "La": 1.88, "S": -1.21}, "mean_basin_volumes_Å3": {"Ag": 19.5, "Sr": 19.5, "La": 20.4, "S": 29.3}}, "ground_state": {"method": "r²SCAN+rVV10", "program": "our DFT code", "energy_above_hull_meV_per_atom": 44, "magnetic_order": "none"}, "run_times": {"this_property": ["Our DFT code, r²SCAN+rVV10 single point with Bader charges (12 atoms, 144 k-points): 26 s on 4 vCPUs (AMD EPYC)."]}}